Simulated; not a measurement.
{"formula": "In2Te3", "space_group": "Imm2", "property": "the gap and the moments in a hybrid functional", "method": {"name": "a hybrid functional, starting from the crystal as relaxed in r²SCAN+rVV10", "program": "dft", "settings": {"hybrid": "PBE0"}, "run_in": "PBE0", "as_run": ["The DFT code calculated the crystal as relaxed in r²SCAN+rVV10, with no atom moved, in PBE0, which has 25% exact exchange at every range, with the rest of exchange and correlation from PBE."], "in_general": "Bands and any moments are made self-consistent in the hybrid from the ground state's magnetic order, with atoms held and without spin–orbit coupling. The less a crystal screens, the more exact exchange it needs. In our tests against 125 nonmagnetic solids' measured gaps, HSE06 was mostly nearer where PBE0 gave under 5 eV, which averaged 0.5 too wide. PBE0 was nearer above. Beyond 6.5 eV both fell short. The DFT code gives the levels and the moments, and our own scripts find the band edges among them.", "caveats": ["Spin–orbit coupling, which is left out, may narrow this gap. In our tests on 257 tellurides, pooled over methods from PBE and r²SCAN to hybrids and G₀W₀, it took 0.2 eV off the gap in the median, and up to 0.6.", "The real crystal is zinc blende with a third of its In sites empty, at random or in a large superstructure. This is a small ordered model of it, in Imm2."]}, "notes": ["The DFT code calculated the crystal as relaxed in r²SCAN+rVV10, with no atom moved, in PBE0, which has 25% exact exchange at every range, with the rest of exchange and correlation from PBE."], "values": {"band_gap_by_PBE0_in_eV": 1.54}, "structure": {"cell": {"a": 4.377, "b": 13.18, "c": 6.246}, "sites": [["In", "4d", 0, 0.16, 0], ["Te", "2a", 0, 0, 0.2784], ["Te", "4d", 0, 0.3502, 0.2086]], "relaxed_in": "r²SCAN+rVV10", "starting_structure": "a calculated one from the Materials Project"}, "notes_on_the_results": {"notes": ["Band gap (PBE0): 1.54 eV, indirect, from the zone-boundary point k = (0, 1, 0) to Γ. The least direct gap is 1.59 eV, at Γ. Spin–orbit coupling, which is left out, may narrow this gap. In our tests on 257 tellurides, pooled over methods from PBE and r²SCAN to hybrids and G₀W₀, it took 0.2 eV off the gap in the median, and up to 0.6. r²SCAN+rVV10's own gap is 0.56 eV, and its least direct gap is 0.61 eV. Here k is in the reciprocal axes of the conventional cell."]}, "run_times": {"this_calculation": ["PBE0 single point (5 atoms, 72 k-points): 65 s on 16 vCPUs (Intel Xeon).", "PBE0 single point with band energies (5 atoms, 72 k-points, bands at 3 k-points): 44 s on 16 vCPUs (AMD EPYC).", "Together these used 29 vCPU-minutes."]}}